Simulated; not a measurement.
{"formula": "Ca3GaN3", "space_group": "Cmcm", "property": "refractive index and optical absorption", "method": {"name": "r²SCAN by independent particles, moved to HSE06's gap, without excitons, local fields, phonons or spin–orbit coupling", "program": "dft", "known_error": "In our tests on 54 crystals with direct gaps over 1.2 eV, it missed the refractive index measured below the gap by 3% on average, while Abbe numbers were about a quarter too high, and absorption near the edge was often only half the measured."}, "notes": ["The onsets share the error of HSE06's gap. In our tests on 150 semiconductors to which it gave 1 to 4 eV, HSE06 missed the measured gap by 0.3 eV on average, and was up to about 1 eV too narrow in ionic ones."], "caution": "The crystal's structure or ground state is in some doubt; see the notes after the results.", "structure": {"cell": {"a": 8.591, "b": 10.333, "c": 5}, "sites": [["Ca", "4c", 0, 0.1031, 0.25], ["Ca", "8g", 0.2305, 0.381, 0.25], ["Ga", "4c", 0, 0.6916, 0.25], ["N", "4c", 0, 0.8807, 0.25], ["N", "8g", 0.2047, 0.627, 0.25]], "relaxed_in": "r²SCAN", "starting_structure": "a calculated one from the Open Quantum Materials Database"}, "values": {"refractive_index_at_long_wavelengths": 2.47, "electronic_permittivity": 6.08, "refractive_index_at_589_nm": 2.84, "refractive_index_at_589_nm_by_polarisation": {"along a": 3.27, "along b": 2.77, "along c": 2.41}, "birefringence_at_long_wavelengths": 0.484, "birefringence_at_589_nm": 0.863, "abbe_number": null, "onset_of_direct_absorption_at_1_per_μm_eV": 1.41, "onset_above_band_gap_eV": 0.07, "onset_of_direct_absorption_at_10_per_μm_eV": 2.39, "direct_absorption_at_589_nm_per_μm": 3.4, "efficiency_of_an_ideal_solar_cell_0.5_μm_thick_by_direct_absorption_percent": 29.1}, "ground_state": {"method": "r²SCAN", "program": "dft", "energy_above_hull_meV_per_atom": 41, "magnetic_order": "none"}, "notes_on_the_results": {"notes": ["Every transition is moved up by 0.53 eV, which makes the least direct gap 1.34 eV, as in HSE06. That is also its band gap.", "The transition across r²SCAN's least direct gap, at Γ, is allowed: its Kane energy 2|p|²/m is 1.00 eV, as a mean over polarisations (0.00 along a, 3.0 along b and 0.00 along c).", "Some polarisation reaches 1 per μm at 1.35 eV, and at 2.13 eV all of them do, a spread of 0.78 eV. By axis, it is first reached at 2.13 eV along a, 1.35 eV along b and 1.95 eV along c.", "Up to 8 eV, the mean ε₂, smoothed by 0.1 eV, has peaks of 7.8 at 3.4 eV, 5.8 at 4.7 eV and 5.6 at 6.8 eV.", "Light of 589 nm lies above the direct gap, so the index there is the real part of a complex one, which we haven't tested and which can change fast with the wavelength. The mean index doesn't rise from 656 nm to 486, where it is 2.72 and 2.72, so it has no Abbe number.", "Sunlight (AM1.5G) offers 35.1 mA/cm² above the band gap of 1.34 eV, of which a film 500 nm thick on a mirror, with no reflection at its front, absorbs 30.5. With only the radiative loss of a perfect absorber with that gap, a film's efficiency would be 29.1%.", "The remaining notes are on the crystal's structure and ground state.", "The crystal lies 41 meV per atom above another structure of this formula, one from the Materials Project in space group P6_3/m.", "At its size, the gap in r²SCAN is typically 20 to 40% too narrow, by our tests, and can be under half the real one."]}, "run_times": {"this_property": ["HSE06 single point (14 atoms, 64 k-points): 19 s on 16 vCPUs (AMD EPYC).", "r²SCAN single point with independent-particle optics (14 atoms, 144 k-points, 72-point k-mesh for the optics, 134 bands, k·p interpolation between the k-points): 47 s on 4 vCPUs (AMD EPYC).", "r²SCAN single point with independent-particle optics (14 atoms, 144 k-points, 1 k-point for the optics, 49 empty bands): 21 s on 4 vCPUs (AMD EPYC).", "Together these used 9.6 vCPU-minutes."]}}